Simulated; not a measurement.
{"material": "Al0.67Sc0.33N with Hf on 18.8% of the cation sites and compensating vacancies on 6.25% of the cation sites, stress-free", "wanted": "its permittivity, stiffness and piezoelectric constants", "series": ["Wurtzites with 9 Hf on cation sites and 3 cation vacancies, in a cell of 48 formula units, stress-free: the host changes", "Al0.67Sc0.33N with 3n Hf on cation sites and n cation vacancies, in a cell of 48 formula units, stress-free: the number n changes", "Al0.67Sc0.33N with 9 X on cation sites and 3 cation vacancies, in a cell of 48 formula units, stress-free: the element X changes"], "method": "Plane-wave PAW DFT in our DFT code, at 0 K, in a neutral periodic cell of 48 formula units, Al20Sc16Hf9N48, with a smooth cutoff centred at 570 eV (510 in HSE06). Structures were searched with the learned potential PET-MAD, and relaxed on the forces of r²SCAN+rVV10. The cations are in one fixed quasi-random arrangement. Vacancies and guest anions are on the lowest sites that a search of the stress-free phase found. The cell's a and c are relaxed, and it keeps its hexagonal shape. Values in r²SCAN, PBEsol, LDA and HSE06 are each relaxed again in that functional, on its own lattice. Gaps are between the last filled and the first empty level on four k-points that include Γ, after a search for lower electronic states. Optical permittivities and Born charges are by perturbation theory, on k-points that our DFT code refines. The ions' harmonic response, the stiffness and the Berry phases are by finite differences on the k-point (¼, ¼, ¼), and in HSE06 on those four points.", "definitions": "Permittivities are relative and at fixed strain, stiffnesses are at fixed field, and piezoelectric constants are the proper ones. All are those of one domain, with no part from moving walls, hopping defects or a change of phase. Axis 3 is c, from a cation to the anion that it bonds along c, and the tensors are averaged about it. d33f = e33/C33 and e31f = e31 − e33·C13/C33 are a clamped film's, kt² = e33²/(e33² + ε₀·ε33·C33), and the sound speed is the longitudinal one at open circuit. The effective polar frequency is that at which one vibration with all the Born charges' strength would give the ions' part of the permittivity. The shifts are means along axis 3, for a field or a strain along it, and linearity is tested only there. Coordinations are Hoppe's effective ones.", "known_errors": ["Mean errors of r²SCAN+rVV10 against measurements at room temperature, with marks that were set beforehand: undoped wurtzites' stiffness, 5% on 15 values (mark 10%); undoped wurtzites' piezoelectric constants, 17% on 6 values (mark 20%); undoped wurtzites' static permittivity, 8% on 5 values (mark 15%); AlScN's stiffness, 5% on 14 values (mark 10%) and 8% on 6 changes with doping (mark 50%); AlScN's piezoelectric constants e, 10% on 11 values (mark 20%) and 22% on 2 changes with doping (mark 50%); AlScN's piezoelectric constants d, 13% on 7 values (mark 30%); d33 in wurtzite alloys other than AlScN, 57% on 4 values (mark 30%), which misses; their gain in d33, 37% on 6 changes with doping (mark 50%); AlN alloys' coupling, 36% on 7 values (mark 30%) and 65% on 2 changes with doping (mark 50%), which misses; AlN alloys' sound speed, 6% on 5 values (mark 7%) and 20% on 3 changes with doping (mark 50%); AlN alloys' static permittivity, 19% on 8 values (mark 20%); wurtzites' optical permittivity, 12% on 11 values (mark 10%) and 37% on 5 changes with doping (mark 50%), which misses.", "For AlN and its alloys alone, the sizes were off by these amounts: static permittivity −35 to +15% (9 values); constants e −13 to +24% (14 values); constants d −22 to +28% (9 values); coupling −4 to +94% (7 values); stiffness −16 to +14% (19 values); optical permittivity −6 to −3% (3 values).", "Most alloys' measured values are films' or resonators', and laboratories differ by up to about half, so that error may not all be the method's. Strained films, GaN's piezoelectric constants and hosts other than AlN, GaN and ZnO weren't checked against measurements.", "Against denser k-meshes, in three alloys, the semilocal permittivities, stiffnesses and e33 moved by 0.2% at most, and the shears' e by under 2%.", "In 8 polar cells VASP, along our DFT code's patterns of shifts, differed on average by 12.6% in the ions' part of ε33, 1.2% in e33 and 0.3% in C33.", "In 12 nitride alloys, the standard deviation between two or three quasi-random arrangements was 0 to 8% in e33, 1 to 12% in d33f and 0 to 5% in ε33."], "phases": {"wurtzite": {"static_permittivity_33": {"r²SCAN+rVV10": 30.98, "r²SCAN": 27.95, "HSE06": 32.73}, "static_permittivity_11": {"r²SCAN+rVV10": 10.81, "r²SCAN": 10.8, "HSE06": 10.55}, "optical_permittivity_33": {"r²SCAN+rVV10": 6.2, "r²SCAN": 6.11, "HSE06": 5.74}, "optical_permittivity_11": {"r²SCAN+rVV10": 5.61, "r²SCAN": 5.57, "HSE06": 5.25}, "e33_C_per_m2": {"r²SCAN+rVV10": 5.17, "r²SCAN": 4.67, "HSE06": 5.41}, "e31_C_per_m2": {"r²SCAN+rVV10": -0.91, "r²SCAN": -0.8, "HSE06": -0.93}, "e15_C_per_m2": {"r²SCAN+rVV10": -0.04, "r²SCAN": -0.04, "HSE06": -0.03}, "d33_pm_per_V": {"r²SCAN+rVV10": 138.3, "r²SCAN": 107.1, "HSE06": 168.0}, "d31_pm_per_V": {"r²SCAN+rVV10": -46.2, "r²SCAN": -35.4, "HSE06": -56.1}, "d15_pm_per_V": {"r²SCAN+rVV10": -0.3, "r²SCAN": -0.4, "HSE06": -0.3}, "d33f_pm_per_V": {"r²SCAN+rVV10": 40.31, "r²SCAN": 35.69, "HSE06": 43.99}, "e31f_C_per_m2": {"r²SCAN+rVV10": -6.39, "r²SCAN": -5.5, "HSE06": -6.91}, "thickness_coupling_kt2_percent": {"r²SCAN+rVV10": 43.2, "r²SCAN": 40.2, "HSE06": 45.1}, "C33_GPa": {"r²SCAN+rVV10": 128, "r²SCAN": 131, "HSE06": 123}, "C11_GPa": {"r²SCAN+rVV10": 259, "r²SCAN": 259, "HSE06": 261}, "C12_GPa": {"r²SCAN+rVV10": 167, "r²SCAN": 162, "HSE06": 163}, "C13_GPa": {"r²SCAN+rVV10": 136, "r²SCAN": 132, "HSE06": 136}, "C44_GPa": {"r²SCAN+rVV10": 119, "r²SCAN": 116, "HSE06": 122}, "sound_speed_along_c_km_per_s": {"r²SCAN+rVV10": 6.65, "r²SCAN": 6.58, "HSE06": 6.64}, "gap_eV": {"r²SCAN+rVV10": 2.05, "r²SCAN": 2.16, "HSE06": 2.82}, "lattice_constants_A": {"r²SCAN+rVV10": [3.482, 4.572], "r²SCAN": [3.477, 4.623], "HSE06": [3.488, 4.569]}, "no_value": {"PBEsol": "It flattened into the non-polar layered structure. It ended with a mean buckling of 0.1 Å, 17 columns flat, and its atoms 0.14 Å rms sideways from their sites.", "LDA": "It flattened into the non-polar layered structure. It ended with a mean buckling of 0.1 Å, 18 columns flat, and its atoms 0.14 Å rms sideways from their sites."}, "what_explains_them_in_r²SCAN+rVV10": {"c_over_a": 1.313, "mean_u": 0.4589, "least_and_most_buckling_of_a_column_A": [-0.02, 0.39], "volume_per_cation_site_A3": 23.99, "density_g_per_cm3": 5.1, "by_element": {"Al": {"coordination": 3.9, "bond_A": 1.931, "bader_charge_e": 2.5, "born_charge_11_33_e": [2.73, 3.03], "shift_against_N_pm_per_MV_per_cm": 1.09, "shift_against_N_pm_per_percent_of_strain": 3.22}, "Sc": {"coordination": 4.5, "bond_A": 2.124, "bader_charge_e": 1.9, "born_charge_11_33_e": [3.09, 3.68], "shift_against_N_pm_per_MV_per_cm": 1.01, "shift_against_N_pm_per_percent_of_strain": 2.05}, "Hf": {"coordination": 4.6, "bond_A": 2.089, "bader_charge_e": 2.34, "born_charge_11_33_e": [3.8, 4.71], "shift_against_N_pm_per_MV_per_cm": 0.96, "shift_against_N_pm_per_percent_of_strain": 1.71}, "N": {"coordination": 3.8, "bond_A": 2.017, "bader_charge_e": -2.11, "born_charge_11_33_e": [-2.88, -3.37]}}, "largest_shear_stress_that_the_held_shape_leaves_GPa": 0.9, "vacancies'_and_guest_anions'_sites": [{"what": "cation vacancy", "bonded_sites": ["N", "N", "N", "N"], "nearest_dopant_A": 3.0, "nearest_vacancy_A": 4.6}, {"what": "cation vacancy", "bonded_sites": ["N", "N", "N", "N"], "nearest_dopant_A": 3.0, "nearest_vacancy_A": 3.5}, {"what": "cation vacancy", "bonded_sites": ["N", "N", "N", "N"], "nearest_dopant_A": 3.0, "nearest_vacancy_A": 3.5}], "effective_polar_frequency_11_33_per_cm": [570, 302], "ions'_part_of_the_permittivity_33": {"linear": 24.78, "between fields of ±1 MV/cm": 25.79}, "with_the_ions_clamped": {"e33_C_per_m2": -0.08, "C33_GPa": 351}, "ions'_part_of_e33_C_per_m2": {"linear": 5.24, "between strains of ±0.5%": 5.28}}}}, "changes": {"from": "AlN with Sc on 33.3% of the cation sites, stress-free", "the wurtzite phase's static permittivity along c": {"r²SCAN+rVV10": 18.05, "r²SCAN": 15.06, "HSE06": 19.95, "methods_agree_on_the_sign": "yes"}, "the wurtzite phase's e33, in C/m²": {"r²SCAN+rVV10": 2.65, "r²SCAN": 2.26, "HSE06": 2.88, "methods_agree_on_the_sign": "yes"}, "the wurtzite phase's d33 with its plane clamped, in pm/V": {"r²SCAN+rVV10": 28.25, "r²SCAN": 24.37, "HSE06": 31.82, "methods_agree_on_the_sign": "yes"}, "the wurtzite phase's thickness coupling kt², in %": {"r²SCAN+rVV10": 22.2, "r²SCAN": 20.9, "HSE06": 23.7, "methods_agree_on_the_sign": "yes"}, "the wurtzite phase's C33, in GPa": {"r²SCAN+rVV10": -81, "r²SCAN": -82, "HSE06": -85, "methods_agree_on_the_sign": "yes"}}, "r²SCAN+rVV10_structure_of_the_wurtzite_phase": {"cell_A": [[10.445, 0.0, 0.0], [0.0, 12.06, 0.0], [0.0, 0.0, 9.143]], "fractional_positions": {"Al": "0.0026 0.0118 0.0118; 0.1619 0.2405 0.0204; 0.9818 0.1554 0.2667; 0.0019 0.0038 0.5135; 0.9980 0.1627 0.7591; 0.1573 0.9237 0.2574; 0.0073 0.5071 0.5160; 0.1621 0.9255 0.7618; 0.3356 0.1629 0.2533; 0.5067 0.4102 0.2782; 0.4930 0.2434 0.4914; 0.3433 0.4971 0.0166; 0.5022 0.7494 0.0117; 0.4973 0.9168 0.2485; 0.4984 0.7581 0.5057; 0.4967 0.9147 0.7686; 0.8357 0.2429 0.9980; 0.6699 0.1666 0.2720; 0.8434 0.9235 0.2489; 0.8425 0.9277 0.7681", "Sc": "0.1660 0.4134 0.2351; 0.9917 0.4977 0.9816; 0.1614 0.7561 0.9752; 0.1671 0.7565 0.5119; 0.3275 0.9988 0.0008; 0.4985 0.2515 0.0000; 0.3291 0.9948 0.4927; 0.3292 0.1637 0.7462; 0.5042 0.4172 0.7165; 0.3379 0.6749 0.2402; 0.3345 0.5022 0.4822; 0.3372 0.6707 0.7475; 0.6685 0.0018 0.0037; 0.8288 0.4044 0.2733; 0.8370 0.7596 0.9843; 0.6650 0.6650 0.2622", "Hf": "0.1539 0.2443 0.4834; 0.1721 0.4098 0.7503; 0.0036 0.6681 0.2364; 0.6656 0.9894 0.4885; 0.6739 0.1652 0.7312; 0.8334 0.4084 0.7035; 0.6625 0.4946 0.9933; 0.8481 0.7582 0.5080; 0.6658 0.6735 0.7345", "N": "0.9994 0.0018 0.2176; 0.1631 0.2345 0.2335; 0.0008 0.1500 0.4684; 0.1564 0.4193 0.4811; 0.9996 0.0037 0.7221; 0.1527 0.2403 0.7154; 0.0055 0.1678 0.9720; 0.1817 0.4053 0.9863; 0.9990 0.4973 0.2171; 0.1676 0.7668 0.2275; 0.0061 0.6586 0.4713; 0.1506 0.9247 0.4682; 0.0052 0.4890 0.7378; 0.1834 0.7732 0.7395; 0.9965 0.6684 0.0052; 0.1511 0.9311 0.9719; 0.3326 0.0005 0.2365; 0.5020 0.2440 0.2398; 0.3346 0.1674 0.4757; 0.4875 0.3963 0.4815; 0.3362 0.9914 0.7352; 0.5005 0.2449 0.7256; 0.3206 0.1706 0.9835; 0.4893 0.4189 0.9654; 0.3473 0.4939 0.2319; 0.5048 0.7631 0.2203; 0.3462 0.6783 0.4803; 0.4970 0.9080 0.4613; 0.3318 0.5012 0.7147; 0.5014 0.7650 0.7208; 0.3461 0.6589 0.9882; 0.4995 0.9055 0.9777; 0.6675 0.9993 0.2396; 0.8282 0.2278 0.2128; 0.6424 0.1551 0.4838; 0.8590 0.4295 0.4892; 0.6674 0.9888 0.7291; 0.8445 0.2402 0.7499; 0.6705 0.1674 0.9656; 0.8269 0.4013 0.9836; 0.6528 0.4923 0.2246; 0.8362 0.7643 0.2384; 0.6662 0.6977 0.4927; 0.8508 0.9263 0.4647; 0.6714 0.5042 0.7517; 0.8257 0.7741 0.7361; 0.6596 0.6725 0.9790; 0.8481 0.9340 0.9768"}}, "run_times": ["one phase's search with PET-MAD, and its r²SCAN+rVV10 relaxations in our DFT code, 2 runs (93 atoms): 2,122 to 2,208 s each on 8 vCPUs (AMD EPYC).", "r²SCAN+rVV10 relaxations and responses to fields and strains, for 1 phase, in our DFT code (93 atoms): 1,380 s on 16 vCPUs (AMD EPYC).", "the phases relaxed again in r²SCAN, in our DFT code, with steps from PET-MAD (93 atoms): 94 s on 8 vCPUs (AMD EPYC).", "r²SCAN relaxations and responses to fields and strains, for 1 phase, in our DFT code (93 atoms): 1,835 s on 16 vCPUs (Intel Xeon).", "the phases relaxed again in PBEsol, in our DFT code, with steps from PET-MAD (93 atoms): 80 s on 8 vCPUs (AMD EPYC).", "the phases relaxed again in LDA, in our DFT code, with steps from PET-MAD (93 atoms): 97 s on 8 vCPUs (AMD EPYC).", "HSE06 relaxations and responses to fields and strains, for 1 phase, in our DFT code (93 atoms): 206 s on one H200."]}